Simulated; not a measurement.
{"formula": "YMgB5O10", "space_group": "P2_1/c", "property": "Bader charges", "method": {"name": "r²SCAN, with Bader's analysis of the density", "program": "our DFT code", "known_error": "In our tests on over 100 crystals, our DFT code's and VASP's mean charges of an element differed by 0.01 e in the median, and by about 0.3 e at most, in perchlorates, where our DFT code's match a calculation with all the electrons."}, "notes": ["Sites are numbered by element in the order of the structure's list, and are given only where an element's atoms differ by 0.05 e or more.", "A Bader charge is not an oxidation state: in a salt it's usually smaller, and in an alloy it also counts how the atoms share the space.", "Our own script averages the atoms' charges, and gives any maximum of the density on a bond between two like atoms of a non-metal or metalloid to those atoms.", "The remaining notes are on the crystal's structure and ground state.", "The gap in r²SCAN is typically 20 to 30% too narrow, by our tests."], "structure": {"cell": {"a": 8.545, "b": 7.576, "c": 12.268, "beta": 130.49}, "sites": [["Y", "4e", 0.0537, 0.1885, 0.2397], ["Mg", "4e", 0.4726, 0.5914, 0.8719], ["B", "4e", 0.0876, 0.6732, 0.6048], ["B", "4e", 0.1537, 0.5994, 0.9948], ["B", "4e", 0.2775, 0.0316, 0.0546], ["B", "4e", 0.3421, 0.5762, 0.258], ["B", "4e", 0.4768, 0.1889, 0.9113], ["O", "4e", 0.0253, 0.7285, 0.9796], ["O", "4e", 0.0929, 0.1072, 0.9174], ["O", "4e", 0.1165, 0.5494, 0.8748], ["O", "4e", 0.1959, 0.7097, 0.231], ["O", "4e", 0.234, 0.5282, 0.6481], ["O", "4e", 0.3128, 0.0893, 0.8033], ["O", "4e", 0.3128, 0.5337, 0.127], ["O", "4e", 0.3271, 0.6269, 0.5086], ["O", "4e", 0.4223, 0.1499, 0.4269], ["O", "4e", 0.4524, 0.1506, 0.1341]], "relaxed_in": "r²SCAN", "starting_structure": "a calculated one from the Open Quantum Materials Database"}, "values": {"mean_charges_e": {"Y": 2.34, "Mg": 1.78, "B": 2.43, "O": -1.63}, "charges_of_unlike_sites_e": {"O1": -1.63, "O2": -1.61, "O3": -1.57, "O4": -1.62, "O5": -1.64, "O6": -1.63, "O7": -1.66, "O8": -1.63, "O9": -1.65, "O10": -1.65}, "mean_basin_volumes_Å3": {"Y": 12.2, "Mg": 4.9, "B": 1.3, "O": 12.8}}, "ground_state": {"method": "r²SCAN", "program": "our DFT code", "energy_above_hull_meV_per_atom": 0, "magnetic_order": "none"}, "run_times": {"this_property": ["Our DFT code, r²SCAN single point with Bader charges (68 atoms, 72 k-points): 70 s on 16 vCPUs (AMD EPYC)."]}}